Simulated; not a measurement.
{"formula": "Sr2CaWO6", "space_group": "P2_1/c", "property": "relaxed structure and ground state", "method": {"name": "RPBE", "program": "dft", "in_general": "The crystal is relaxed with density functional theory in a plane-wave PAW code, using RPBE, a GGA functional, with spin. DFT starts from a learned potential's guess (PET-MAD or PET-OMat) where that lies near the starting structure, and from the starting structure too where the guess goes far. A few collinear magnetic orders are tried wherever a moment survives, and the relaxation keeps the starting symmetry unless such an order lowers it. All this is at 0 K, for perfectly ordered crystals, without zero-point energy, spin–orbit coupling, a Hubbard U or long-range dispersion forces."}, "values": {"volume_Å3_per_atom": 14.66, "density_g_per_cm3": 5.61, "formation_energy_eV_per_atom": -2.632, "band_gap_eV": 3.14, "least_direct_gap_eV": 3.2, "magnetic_order": "none"}, "structure": {"cell": {"a": 5.857, "b": 5.995, "c": 10.217, "beta": 125.2}, "sites": [["Sr", "4e", 0.2379, 0.0432, 0.748], ["Ca", "2a", 0, 0, 0], ["W", "2d", 0.5, 0, 0.5], ["O", "4e", 0.1927, 0.1864, 0.4599], ["O", "4e", 0.2681, 0.7344, 0.4501], ["O", "4e", 0.3592, 0.0299, 0.275]], "relaxed_in": "RPBE", "starting_structure": "a measured one from the Crystallography Open Database", "before_relaxation": {"space_group": "P2_1/c", "cell": {"a": 5.8, "b": 5.813, "c": 10.047, "beta": 125.23}, "sites": [["Sr", "4e", 0.2488, 0.0358, 0.7498], ["Ca", "2a", 0, 0, 0], ["W", "2d", 0.5, 0, 0.5], ["O", "4e", 0.181, 0.169, 0.458], ["O", "4e", 0.299, 0.717, 0.46], ["O", "4e", 0.355, 0.018, 0.276]]}}, "measured": ["Measured at 293 K: a = 5.800 Å, b = 5.813 Å, c = 10.047 Å and β = 125.23° (Madariaga et al., Acta Crystallographica B, 2010; COD 2104688). The relaxed volume is 6.0% larger. In the measured cell, the relaxed fractional coordinates put every atom within 0.18 Å of its measured place."], "notes_on_the_results": {"notes": ["Relaxed Sr₂CaWO₆: space group P2_1/c, 20 atoms in the primitive cell, 14.66 Å³ per atom, 5.61 g/cm³", "Neighbours: Sr has 8 O at 2.54 to 2.98 Å [2 more O at 3.40 to 3.49 Å]. Ca has 6 O (4 at 2.35 and 2 at 2.37 Å) [CaO₆ octahedron, angles 87 to 93°]. W has 6 O (4 at 1.95 and 2 at 1.96 Å) [WO₆ octahedron]. O1 has 1 W at 1.95 Å, 1 Ca at 2.35 Å and 3 Sr (1 at 2.57, 1 at 2.84 and 1 at 2.93 Å). O2 has 1 W at 1.96 Å, 1 Ca at 2.37 Å and 3 Sr (1 at 2.58, 1 at 2.78 and 1 at 2.98 Å). O3 has 1 W at 1.95 Å, 1 Ca at 2.35 Å and 2 Sr at 2.54 and 2.63 Å. The shortest Sr–Ca distance is 3.43 Å and Sr–W 3.45 Å.", "DFT ends in this structure both from the starting structure and from a learned potential's guess.", "Formation energy: −2.632 eV per atom, from fcc Sr (space group Fm-3m, ferromagnetic in RPBE, unlike the real metal), fcc Ca (space group Fm-3m), bcc W (space group Im-3m) and O₂ molecules.", "Magnetism: no moments survive from a start with parallel spins.", "Band gap (RPBE): 3.14 eV, indirect, from a point near k = (0.03, 0.37, 0.26) to Γ. The least direct gap is 3.20 eV, at Γ. Here k is in the reciprocal axes of the conventional cell."]}, "run_times": {"this_calculation": ["RPBE single point, 3 runs (20 atoms): from 13 s (36 k-points, spin-polarised) to 18 s (140 k-points) on 4 vCPUs (AMD EPYC), summing to 44 s.", "RPBE relaxation, 2 runs (20 atoms): 16 s (24 k-points, 5 steps) and 20 s (36 k-points, 6 steps) on 4 vCPUs (Intel Xeon).", "RPBE single point with band energies, 2 runs (20 atoms, 36 k-points): 7 s (bands at 57 k-points) and 19 s (bands at 97 k-points) on 16 vCPUs (AMD EPYC).", "Together these used 12 vCPU-minutes."]}}